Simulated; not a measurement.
{"formula": "CsNp2O7", "space_group": "P2/m", "property": "band gap", "method": {"name": "HSE06, without phonons or spin–orbit coupling", "program": "dft", "known_error": "We have no test on such magnets, and in our tests on four magnetic dioxides of actinides HSE06 missed the measured gap by 0.3 eV on average."}, "notes": ["Whether the gap is direct is judged in the zone of the magnetic cell, which is twice as large as the crystal's primitive cell and folds its bands.", "Spin–orbit coupling, which is left out, splits a partly filled f shell, and may change this gap markedly.", "The remaining notes are on the crystal's structure and ground state.", "A partly filled 5f shell has several states in r²SCAN, and a calculation can end in one that is up to 0.1 eV per atom above the lowest, with another gap and another ranking of the magnetic orders.", "The ground state's moments on neptunium are the spins alone, without the orbital moments that spin–orbit coupling brings. The real moments on neptunium, and their order, may be quite different, or they may vanish.", "r²SCAN puts the filled 5f levels of neptunium too high and the empty ones too low, so the real gap may be much wider than r²SCAN's, as it was by 1.5 to 2 eV in our tests of three dioxides.", "r²SCAN can choose the wrong magnetic order, or give one to a crystal that really has none."], "caution": "Some of these results are doubtful; see the notes after them.", "values": {"band_gap_eV": 2.18, "gap_type": "direct", "least_direct_gap_eV": 2.18, "band_gap_with_spin_orbit_eV": null, "sizes_of_the_largest_moments_within_atomic_spheres_μB": {"Np": 0.85}}, "structure": {"cell": {"a": 6.614, "b": 4.174, "c": 7.007, "beta": 106.49}, "sites": [["Cs", "1a", 0, 0, 0], ["Np", "2n", 0.3813, 0.5, 0.6897], ["O", "1e", 0.5, 0.5, 0], ["O", "2m", 0.3805, 0, 0.69], ["O", "2n", 0.1168, 0.5, 0.7123], ["O", "2n", 0.3441, 0.5, 0.3387]], "relaxed_in": "r²SCAN", "starting_structure": "a calculated one from the Alexandria database"}, "ground_state": {"method": "r²SCAN", "program": "dft", "energy_above_hull_meV_per_atom": 73, "band_gap_eV": 0.12, "band_gap_with_spin_orbit_eV": 0.09, "magnetic_order": "antiferromagnetic"}, "notes_on_the_results": {"notes": ["HSE06's state is the lower of two that were found with the d or f orbitals filled differently, by 49 meV per atom.", "HSE06 with spin–orbit coupling isn't set up here for magnets. The change that the coupling makes in r²SCAN would leave a gap of 2.15 eV, but what it does to this partly filled shell there needn't hold in HSE06.", "The remaining notes are on the crystal's structure and ground state.", "Another structure of this formula, one from Alexandria in space group C2/m, lies 17 meV per atom below the crystal."]}, "run_times": {"this_property": ["HSE06 single point with band energies, 3 runs (20 atoms, 3×3×3 k-mesh, bands at 7 k-points, spin-polarised): 7.3 to 8.1 min each on 16 vCPUs (AMD EPYC), summing to 23 min.", "PBEsol+U single point, 2 runs (20 atoms, 9 k-points, spin-polarised): 17 to 27 s each on 4 vCPUs (AMD EPYC).", "PBEsol+U search for the lowest filling of the orbitals (20 atoms, 9 k-points, spin-polarised, light settings): 59 s on 4 vCPUs (AMD EPYC).", "Together these used 6.3 vCPU-hours."]}}